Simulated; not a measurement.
{"formula": "Ho2Mo2C3", "space_group": "C2/m", "property": "Seebeck coefficient against doping and temperature", "of": {"carriers": "holes"}, "method": {"name": "Boltzmann equation at a constant relaxation time, on HSE06's bands without spin–orbit coupling, as our own script fitted them to its levels and r²SCAN's", "program": "Our DFT code and BoltzTraP2 26.3.1", "known_error": "In our tests on five undoped semimetals at 300 K, it had the wrong sign in two, and missed the measured coefficients by 8 to 79 μV/K, while it gave another, Fe₂VAl, a false gap of about 1 eV. In later tests with our DFT code on ScAs and WSi₂, whose bands overlap by over 1 eV, it had the right signs, and missed their small coefficients by up to 7 μV/K. Our only test on a doped crystal whose bands overlap by over 0.1 eV in r²SCAN was Cu₃SbSe₄, which is really a semiconductor, and there it missed measured coefficients by up to 370 μV/K. Those tests were with spin–orbit coupling."}, "notes": ["Each mass is that of one parabolic band with as many holes and the same conductivity or Seebeck coefficient. Those are of the holes alone, and count the undoped crystal's own among them.", "The values without an axis are for grains of all orientations side by side. In so low a symmetry the axes are the conductivity's principal ones, which are found anew at each doping and temperature.", "While one sign of carrier conducts, the coefficient depends on how the relaxation time changes with energy, and not on its length. The second set of values has scattering in proportion to the density of states, which in doped crystals missed measurements by more, nearly always falling short, and sometimes had the wrong sign. Among undoped semimetals it had the measured sign in CoSi, NbP, NbAs, TaAs and ScAs, but on r²SCAN's bands not in Fe₂VAl.", "Doping only moves the Fermi level in the static crystal's bands, which is crude at 10²¹ per cm³. Phonon drag and polarons are left out, and whether the crystal can be so doped or so heated isn't calculated.", "The remaining notes are on the crystal's structure and ground state.", "Ho is calculated as trivalent, with its 4f electrons held in the core, so their moment and levels are left out. Its PAW file is pslibrary's, regenerated with an added f projector that was set by agreement with VASP."], "caution": "Some of these results are doubtful; see the notes after them.", "values": {"seebeck_coefficient_microvolt_per_K": null}, "structure": {"cell": {"a": 11.666, "b": 3.326, "c": 5.689, "beta": 112.28}, "sites": [["Ho", "4i", 0.3898, 0, 0.1751], ["Mo", "4i", 0.157, 0, 0.326], ["C", "2a", 0, 0, 0], ["C", "4i", 0.2485, 0, 0.7338]], "relaxed_in": "r²SCAN", "starting_structure": "a measured one from the Crystallography Open Database"}, "ground_state": {"method": "r²SCAN", "program": "our DFT code", "energy_above_hull_meV_per_atom": 0, "magnetic_order_without_4f_moments": "none"}, "notes_on_the_results": {"notes": ["The fit to HSE06's levels misses by more than our check allows. The interpolation misses further points by about 17 meV, which is more than our check allows. So the figures are only a guide, and aren't counted as this crystal's values.", "The bands are r²SCAN's, corrected by a fit to HSE06's own levels at 116 k-points. Near the edges the fit misses a point that is left out of it by about 37 meV, on average.", "The bands have an overlap of 1.34 eV, against an overlap of 1.19 eV in r²SCAN. A narrow gap or an overlap can change much with the method, and these results with it. The 4f electrons of Ho are held in the core. That leaves out their moments, which would scatter the carriers, and their levels, which may lie in the gap and trap them.", "Within 0.3 eV of their top, the valence bands have maxima at a point near k = (0, 0, 0.46) (2 valleys) and at a point near k = (0.42, 0, 0.26) (2 valleys, 0.02 eV lower). Here k is in the reciprocal axes of the conventional cell. Near the valence band's top the fit misses one of HSE06's own levels by 51 meV, so a valley there may be only the fit's, and the holes' masses and coefficients may be well off. Valleys with a barrier of under 15 meV between them count as one.", "These bands leave out spin–orbit coupling, which our DFT code can't give with the PAW files that we made to hold 4f in the core. It would change the coefficient wherever it splits or moves a band's edge. In VASP's r²SCAN, the bands have an overlap of 1.16 eV with it, and an overlap of 1.15 eV without.", "BoltzTraP2 interpolated the bands from 660 k-points that symmetry leaves distinct, and misses further points in and around the overlap by about 17 meV.", "If the real crystal has a gap, even HSE06 may leave it too narrow or closed, since the structure was relaxed without one, which can move the bonds that set it.", "The undoped crystal's own electrons and holes change the coefficient by 10 μV/K or more up to 10²¹ per cm³ at 300 K, up to 10²¹ at 600 K and up to 10²¹ at 900 K, and the second set's often at heavier doping and lower temperature too. Those values, of which some even have their sign reversed, hang on the overlap, and on giving electrons and holes the same relaxation time.", "The undoped values hang on the overlap, and the coefficient above all on the assumption that electrons and holes have the same relaxation time.", "The highest power factor is sought among the dopings of 10¹⁷ to 10²¹ per cm³ that give the coefficient the carriers' own sign, and leave the Fermi level within 0.5 eV of the overlap. At 300 K it is still rising at one of those limits. At 600 and 900 K there is no such doping. At 300 K its coefficient is under 100 μV/K in size, so the carriers' own conduction of heat would leave a poor thermoelectric.", "The remaining notes are on the crystal's structure and ground state.", "Learned potentials relaxed some other structures of this formula and put them higher, and DFT didn't calculate them, so one may still be lower."]}, "run_times": {"this_property": ["Our DFT code, r²SCAN single point with band energies, 4 runs (7 atoms, 540 k-points): from 16 s (bands at 28 k-points) to 21 s (bands at 121 k-points) on 4 vCPUs (AMD EPYC), summing to 72 s.", "Our DFT code, r²SCAN single point with band energies, 2 runs (7 atoms, 540 k-points): 9 s (bands at 268 k-points) and 11 s (bands at 303 k-points) on 16 vCPUs (AMD EPYC).", "Gaussian-process model of a hybrid's correction to the bands, 5 runs: 1 to 2 s each on 4 vCPUs, summing to 6 s.", "Our DFT code, HSE06 single point with band energies, 4 runs (7 atoms, 80 k-points, light settings): from 2.2 min (bands at 20 k-points) to 3.2 min (bands at 28 k-points) on 16 vCPUs (AMD EPYC), summing to 9.9 min.", "BoltzTraP2, band interpolation and Boltzmann transport (7 atoms, 8 bands, 660 irreducible k-points): 10 s on 4 vCPUs (Intel Xeon).", "BoltzTraP2, band interpolation and search for valleys (7 atoms, 8 bands, 660 irreducible k-points): 6 s on 4 vCPUs (Intel Xeon).", "Together these used 2.8 vCPU-hours."]}}